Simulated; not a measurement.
{"formula": "Y5Ag2", "space_group": "C2/c", "property": "plasma frequency and Fermi velocity", "method": {"name": "r²SCAN", "program": "The DFT code and BoltzTraP2 26.3.1", "known_error": "In our tests on 28 metals, its plasma frequencies missed the measured ones by 13% in the median and were mostly too high, most of all in the magnets Fe and FeSn, at 1.7 and 2.6 times the measured."}, "notes": ["BoltzTraP2 interpolated the bands from 1103 irreducible k-points. The sums over the Fermi surface are at 300 K, without spin–orbit coupling. The plasma frequency is Drude's, unscreened. All electrons are taken to have one mean free path λ, which isn't calculated. Correlations that make electrons heavier are left out."], "structure": {"cell": {"a": 16.822, "b": 6.868, "c": 6.997, "beta": 95.01}, "sites": [["Y", "4e", 0, 0.045, 0.25], ["Y", "8f", 0.0944, 0.3759, 0.9546], ["Y", "8f", 0.2231, 0.0524, 0.2945], ["Ag", "8f", 0.1106, 0.2173, 0.5493]], "relaxed_in": "r²SCAN", "starting_structure": "a calculated one from the Alexandria database"}, "values": {"plasma_frequency_eV": 1.4, "rms_fermi_velocity_1e5_m_per_s": 1.74, "resistivity_times_mean_free_path_1e-16_ohm_m2": 46.7, "lowest_plasma_frequency_eV": 1.18, "highest_plasma_frequency_eV": 1.74, "resistivity_times_mean_free_path_along_best_axis_1e-16_ohm_m2": 31.7, "resistivity_times_mean_free_path_along_worst_axis_1e-16_ohm_m2": 63.6}, "ground_state": {"method": "r²SCAN", "program": "dft", "energy_above_hull_meV_per_atom": 45, "magnetic_order": "none"}, "notes_on_the_results": {"notes": ["The plasma frequency is 1.74 eV at 4° from c, 1.22 at 4° from the normal to the bc plane and 1.18 along b, with a root mean square of 1.40. On their own k-mesh, these sums have 0.72 states per eV and atom at the Fermi level.", "The resistivity times λ is 31.7 × 10⁻¹⁶ Ω m² at 3° from c, 58.8 at 3° from the normal to the bc plane and 63.6 along b, with a harmonic mean of 46.7."]}, "run_times": {"this_property": ["r²SCAN single point with band energies, 7 runs (14 atoms, 120 k-points): from 18 s (bands at 57 k-points) to 92 s (bands at 1,103 k-points) on 16 vCPUs (AMD EPYC), summing to 4.6 min.", "BoltzTraP2, band interpolation and Boltzmann transport, 4 runs (14 atoms, 10 bands): from 2 s (57 irreducible k-points) to 6 s (1,103 irreducible k-points) on 4 vCPUs (Intel Xeon), summing to 15 s.", "Together these used 74 vCPU-minutes."]}}